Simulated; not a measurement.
{"formula": "Sr2AlPaO6", "space_group": "P2_1/c", "property": "band gap", "method": {"name": "HSE06, without phonons or spin–orbit coupling, but for the values that name the coupling", "program": "dft", "known_error": "In our three tests on gaps that end in an empty f level, HSE06 without spin–orbit coupling lay 0 to 1.1 eV above the measured optical gap."}, "notes": ["HSE06's band edges were sought on its k-mesh, at points where the ground state's bands lie at or near their edges, and where its own levels pointed to a narrower gap. So a place that symmetry doesn't fix is usually taken from those bands, and is only rough.", "The change that spin–orbit coupling makes to the gap is from HSE06 made self-consistent with it.", "Coordinates of k are in the reciprocal axes of the conventional cell.", "The remaining notes are on the crystal's structure and ground state.", "Few compounds of Pa have been made, so a missing competing phase is likelier than usual."], "values": {"band_gap_eV": 5.37, "gap_type": "indirect, but nearly direct", "valence_top_at": "near k = (0.39, 0.32, −0.09)", "conduction_bottom_at": "zone-boundary point k = (0.5, 0, 0)", "least_direct_gap_eV": 5.39, "least_direct_gap_at": "near k = (0.33, 0, −0.35)", "band_gap_with_spin_orbit_eV": 5.15, "gap_type_with_spin_orbit": "direct, or nearly so", "least_direct_gap_with_spin_orbit_eV": 5.15}, "structure": {"cell": {"a": 5.744, "b": 5.723, "c": 9.897, "beta": 125.16}, "sites": [["Sr", "4e", 0.2433, 0.0172, 0.7483], ["Al", "2a", 0, 0, 0], ["Pa", "2d", 0.5, 0, 0.5], ["O", "4e", 0.181, 0.2406, 0.4689], ["O", "4e", 0.2256, 0.7141, 0.4686], ["O", "4e", 0.2949, 0.0078, 0.2356]], "relaxed_in": "r²SCAN", "starting_structure": "a calculated one from the Alexandria database"}, "ground_state": {"method": "r²SCAN", "program": "dft", "energy_above_hull_meV_per_atom": 39, "band_gap_eV": 3.79, "band_gap_with_spin_orbit_eV": 3.56, "magnetic_order": "none"}, "run_times": {"this_property": ["HSE06 single point with band energies, 2 runs (20 atoms): 63 s (18 k-points, bands at 4 k-points) and 2.3 min (24 k-points, bands at 8 k-points) on 16 vCPUs (Intel Xeon).", "HSE06+SOC single point with band energies (20 atoms, 18 k-points, bands at 4 k-points): 4.2 min on 16 vCPUs (AMD EPYC).", "Together these used 2.0 vCPU-hours."]}}